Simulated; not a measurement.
{"subject": "Diffusion of one W adatom on one layer of pseudomorphic Cu on Rh(111)", "series": ["Adatoms on one layer of pseudomorphic Cu on Rh(111), in which the adatom changes", "W adatoms on Rh(111), with a pseudomorphic cap beneath them, in which the cap changes"], "substrate": "The cell has Cu₁₆Rh₄₈ and one adatom, in 10.69 × 10.69 Å at 60°, and is 22.1 Å high. It was cut from the fcc crystal (a = 3.780 Å in PBEsol), with close-packed rows along x, and its lowest 32 atoms are held. The added element's arrangement is a chosen model, begun on the sites that continue the metal's own stacking, and wasn't compared with others, such as mixed, clustered or misfitted ones. The clean slab was relaxed in each semilocal method, also from one random shake, which found nothing lower by over 0.02 eV. No other reconstruction was tried, whatever the real face does.", "method": {"PBEsol": "Plane-wave PAW in the DFT code, with a cutoff of 420 eV (the middle of a smooth one), 3 × 3 k-points centred on Γ, Gaussian smearing of 0.15 eV extrapolated to zero, and a dipole correction. Spin is collinear, with a free moment. Each site and saddle is converged to 0.03 eV/Å on DFT's own forces, and each saddle's DFT curvature along its path is negative or nearly zero, unless a doubt says otherwise. Forces had an SCF tolerance of 1e-6 eV an atom, which is looser than the default. Each energy had the default, and the program's search for lower electronic states. In a magnetic slab that search keeps the order of the slab's moments.", "r²SCAN+rVV10": "Converged in the same way at its own lattice constant (+0.2%), with a cutoff of 450 eV. Its points began at PBEsol's, and it had no search of its own for other sites or paths.", "RPBE": "Converged in the same way at its own lattice constant (+1.9%), with a cutoff of 420 eV. Its points began at PBEsol's, and it had no search of its own for other sites or paths.", "search": "The learned potential PET-MAD-S v1.6.0, corrected to this case's 20 PBEsol points, proposed the structures. From 6 unlike places it found 2 sites and traced 2 paths between sites, and 1 exchange with one surface atom, of which DFT followed the lowest if it came within about 0.6 eV of the hops. Every energy here is DFT's, but which sites a saddle joins, and the stability of each point in other directions, rest on that corrected potential.", "left_out": "The energies have no zero-point or thermal part, and no spin–orbit coupling. The cell is neutral, and the surface has no defects but those named."}, "known_errors": ["No measurement on a strained, capped, alloyed or partly covered metal was compared. Against 87 measured barriers on flat faces, mostly of metals, r²SCAN+rVV10's median error is 26% (0.08 eV), more often too high than too low, which misses our mark of 20%. Between cases that share an adatom or a substrate and differ by over 0.1 eV, it has the right order in 169 of 186 pairs, with a mean error of 47% of the mean difference. The measurements have errors too, and those of different laboratories sometimes differ severalfold. On the 67 that all three have, the median errors are 25% in r²SCAN+rVV10, 26% in PBEsol and 19% in RPBE.", "Against 26 measured adsorption energies of metal atoms, nearly all on metals, r²SCAN+rVV10's median error is 26% (0.53 eV; always guessing the measured median gives 15%), and it binds too strongly in 21. That misses our mark of 10%.", "A harder search from other starts, begun on another potential, was made for 24 random cases of this sort. It changed none of 31 barriers by over 0.03 eV, and 2 more had a value in only one of the searches. Rearranged structures are only met by chance, and it met one over 0.1 eV below the usual search's lowest in 1 of those cases. In one its lowest site was 1.6 eV (20%) higher.", "In 15 random cases on flat metals, two more layers with a finer k-mesh and more vacuum changed barriers by a mean of 0.01 eV (2% of their mean size) and at most 0.03 eV, and adsorption energies by a mean of 0.04 eV (1% or less of their mean size) and at most 0.14 eV. In 1 case the larger cell gave no barrier. In one more the two cells' lowest sites were unlike structures, 2.8 eV apart.", "In 11 random cases on flat metals, a wider cell changed barriers by a mean of 0.01 eV (3% of their mean size) and at most 0.07 eV, and adsorption energies by a mean of 0.04 eV (1% of their mean size) and at most 0.11 eV. In one more the two cells' lowest sites were unlike structures, 1.1 eV apart."], "meanings": "An adsorption energy is from the clean slab and the free atom, and is negative where the atom binds. A barrier for hopping is the highest saddle on the lowest route that was found from the adatom's lowest site to a copy of it, less that site's energy. A structure counts as rearranged, and not as a site, if an atom of the slab has left its place, or if the adatom lies over 2 Å below where it would touch the slab from above (by covalent radii). In an exchange the adatom takes a surface atom's place, and that atom becomes the adatom. Its barrier also counts from the lowest site.", "doubts": ["Some of these results are doubtful; see the notes after them."], "energies_eV": {"barrier for hopping, in the easiest direction": {"PBEsol": 1.824, "r²SCAN+rVV10": 1.577, "RPBE": 1.405}, "barrier for exchange with a surface atom": {"PBEsol": 0.065, "r²SCAN+rVV10": 0.083, "RPBE": 0.001}, "adsorption energy": {"PBEsol": -5.955, "r²SCAN+rVV10": -5.182, "RPBE": -4.347}, "energy after an exchange, from the adatom's lowest site": {"PBEsol": -1.777}, "adsorption energy in the rearranged structure": {"PBEsol": -7.732}}, "agreement_between_methods": ["The barrier for hopping spans 0.419 eV among these 3 methods, or 26% of their mean size.", "The adsorption energy spans 1.608 eV among these 3 methods, or 31% of their mean size.", "Of the easiest hop and exchange, exchange is lower in PBEsol, r²SCAN+rVV10 and RPBE.", "They agree on the sign of each energy that more than one of them gives."], "routes_in_PBEsol": {"barrier for hopping, in the easiest direction": "Routes of this height span the whole plane. On the corrected potential one of them has 2 moves, of 2.1 and 2.1 Å, and advances by (-1.3, -2.3) Å.", "barrier for exchange with a surface atom": "On the corrected potential the Cu atom that is pushed out ends 2.8 Å from where the adatom was."}, "sites_and_saddles_in_PBEsol": {"lowest site": {"nearest_neighbours_A": "1 Rh at 2.23, 3 Cu at 2.33", "height_over_the_clean_slab's_outermost_atom_A": 0.1, "most_displaced_atom_of_the_slab": "Cu, by 0.81 Å", "adatom's_Bader_charge_e": 0.76, "adatom's_Hirshfeld_moment_muB": 0.0, "change_in_the_work_function_eV": 0.13, "atoms_around_the_adatom_A": "W 0.00 0.00 0.00; Rh 0.00 0.00 -2.23; Cu 0.00 -2.33 0.09; Cu 2.01 1.16 0.09; Cu -2.01 1.16 0.09; Cu 2.45 -1.42 -0.02; Cu 0.00 2.83 -0.02; Cu -2.45 -1.42 -0.02; Rh 2.67 0.00 -2.16; Rh 1.33 2.32 -2.16; Rh 1.34 -2.32 -2.16; Rh -1.34 -2.32 -2.16; Rh -1.34 2.32 -2.16; Rh -2.68 0.00 -2.16"}, "saddle of the hop": {"energy_over_the_lowest_site_eV": 1.824, "place": "0.4 Å from an fcc hollow (above no atom of the second layer)", "nearest_neighbours_A": "2 Cu at 2.32, 1 Cu at 2.45", "height_over_the_clean_slab's_outermost_atom_A": 1.54, "most_displaced_atom_of_the_slab": "Cu, by 0.32 Å", "adatom's_Bader_charge_e": 0.36, "adatom's_Hirshfeld_moment_muB": 1.92, "cell's_moment_muB": 1.64, "change_in_the_work_function_eV": -0.43, "adatom's_rough_share_of_the_motion_along_the_path": 0.57, "atoms_around_the_adatom_A": "W 0.00 0.00 0.00; Cu 0.48 1.64 -1.57; Cu -1.18 -1.23 -1.57; Cu 1.70 -0.98 -1.48; Cu -2.09 1.21 -1.41; Cu 0.35 -3.27 -1.51; Cu 3.00 1.33 -1.51; Rh -0.98 0.57 -3.61; Rh 0.33 -1.73 -3.62; Rh 1.67 0.58 -3.62; Cu -1.00 3.71 -1.53; Cu -3.71 -0.99 -1.53"}, "saddle of the exchange": {"energy_over_the_lowest_site_eV": 0.065, "nearest_neighbours_A": "1 Rh at 2.22, 1 Cu at 2.34, 2 Cu at 2.35", "height_over_the_clean_slab's_outermost_atom_A": 0.06, "most_displaced_atom_of_the_slab": "Cu, by 1.05 Å, with its neighbours 2 Cu at 2.28, 1 W at 2.34 Å", "adatom's_Bader_charge_e": 0.77, "adatom's_Hirshfeld_moment_muB": 0.0, "change_in_the_work_function_eV": 0.13, "adatom's_rough_share_of_the_motion_along_the_path": 0.07, "atoms_around_the_adatom_A": "W 0.00 0.00 0.00; Rh -0.01 0.08 -2.22; Cu 0.00 -2.25 0.63; Cu 1.98 1.25 0.13; Cu -1.98 1.25 0.13; Cu 2.41 -1.34 0.04; Cu -2.42 -1.34 0.04; Cu -0.01 2.90 0.01; Rh 1.32 -2.23 -2.11; Rh -1.33 -2.23 -2.11; Rh 2.67 0.08 -2.12; Rh -2.68 0.08 -2.12; Rh 1.33 2.41 -2.13; Rh -1.35 2.41 -2.13; Cu -1.49 -3.83 -0.07; Cu 1.48 -3.84 -0.07"}, "end of the exchange": {"energy_over_the_lowest_site_eV": -1.777, "nearest_neighbours_A": "1 Rh at 2.46, 2 Rh at 2.48, 1 Cu at 2.50, 2 Cu at 2.69, 2 Cu at 2.70, 2 Cu at 2.77", "height_over_the_clean_slab's_outermost_atom_A": -0.09, "most_displaced_atom_of_the_slab": "Cu, by 2.43 Å, with its neighbours 2 Cu at 2.36, 1 W at 2.50 Å", "place": "in the place of the atom that it pushed out", "adatom's_Bader_charge_e": 0.76, "adatom's_Hirshfeld_moment_muB": 0.0, "change_in_the_work_function_eV": -0.21, "atoms_around_the_adatom_A": "W 0.00 0.00 0.00; Rh 1.35 -0.78 -1.90; Rh -1.35 -0.79 -1.92; Rh 0.01 1.56 -1.93; Cu 1.43 -0.83 1.87; Cu -1.35 2.32 0.13; Cu -2.68 0.01 0.13; Cu 1.35 2.33 0.15; Cu -1.34 -2.34 0.15; Cu 1.32 -2.43 0.14; Cu 2.76 0.07 0.14; Rh -2.68 1.55 -1.97; Rh 2.68 1.55 -1.98; Rh 0.00 -3.10 -1.98"}, "other site 1": {"energy_over_the_lowest_site_eV": 1.799, "place": "an fcc hollow (above no atom of the second layer)", "nearest_neighbours_A": "3 Cu at 2.34", "height_over_the_clean_slab's_outermost_atom_A": 1.47, "most_displaced_atom_of_the_slab": "Cu, by 0.28 Å", "adatom's_Bader_charge_e": 0.4, "adatom's_Hirshfeld_moment_muB": 1.77, "cell's_moment_muB": 1.49, "change_in_the_work_function_eV": -0.38, "atoms_around_the_adatom_A": "W 0.00 0.00 0.00; Cu 1.58 -0.91 -1.47; Cu 0.00 1.82 -1.47; Cu -1.58 -0.91 -1.47; Cu 2.58 1.49 -1.41; Cu 0.00 -2.98 -1.41; Cu -2.58 1.49 -1.41; Rh 1.32 0.76 -3.54; Rh 0.00 -1.53 -3.54; Rh -1.32 0.76 -3.54"}}, "clean_surface": {"work_function_eV": {"PBEsol": 4.86, "r²SCAN+rVV10": 4.84, "RPBE": 4.52}, "top_layer's_d_band_centre_from_the_Fermi_level_eV": {"PBEsol": {"Cu": -2.11}}, "largest_Hirshfeld_moment_of_an_atom_muB": {"PBEsol": 0.0, "r²SCAN+rVV10": 0.43, "RPBE": 0.0}}, "free_atom": {"moment_muB": {"PBEsol": 6.0, "r²SCAN+rVV10": 6.0, "RPBE": 6.0}, "note": "Each is that method's lowest state, while the real atom has 4 unpaired electrons (by ASE's table)."}, "notes_on_the_results": {"doubts": ["The search met a structure in which the atom has gone beneath the surface, or displaced or reacted with its atoms, and which is 1.78 eV lower in PBEsol. So any barriers are those of a metastable adatom. In PBEsol that structure is the exchange's end.", "In PBEsol a path between sites that is lower than the hop leads down into a rearranged structure, on the corrected potential. It wasn't counted as a hop, so the atom may well sink or react before it hops, and no rates are given.", "At the lowest site the atom lies at least partly within the top layer, so it is no ordinary adatom, and a hop's barrier includes its climb out.", "The clean slab is magnetic in r²SCAN+rVV10 (up to 0.43 μB on an atom), but not in PBEsol and RPBE. That magnetism may be an error of the functional, which its values then carry."]}, "run_times": ["r²SCAN+rVV10 relaxation of a bulk metal in the DFT code (1 atoms): 9 s on 8 vCPUs (AMD EPYC).", "r²SCAN+rVV10 relaxation of a clean slab (64 atoms): 2,117 s on 16 vCPUs (AMD EPYC).", "PBEsol relaxation of a bulk metal in the DFT code (1 atoms): 8 s on 8 vCPUs (AMD EPYC).", "PBEsol relaxation of a clean slab, 2 runs (64 atoms): 43 to 260 s each on 16 vCPUs (AMD EPYC).", "search for sites and paths on the learned potential PET-MAD-S v1.6.0 (65 atoms): 181 s on 8 vCPUs (Intel Xeon).", "PBEsol single points that steer the search in the DFT code, 5 runs (65 atoms): 117 to 206 s each on 16 vCPUs (AMD EPYC, AMD EPYC 9755, Intel Xeon).", "search for sites and paths on the learned potential PET-MAD-S v1.6.0, corrected to the DFT points so far, 3 runs (65 atoms): 266 to 576 s each on 8 vCPUs (AMD EPYC).", "PBEsol points that settle a minimum, and its search for lower states, in the DFT code, 3 runs (65 atoms): 276 to 441 s each on 16 vCPUs (AMD EPYC, Intel Xeon).", "PBEsol points that settle a saddle, and its search for lower states, in the DFT code, 2 runs (65 atoms): 372 to 601 s each on 16 vCPUs (AMD EPYC).", "PBEsol single point of a clean slab, with the search for lower states, in the DFT code (64 atoms): 245 s on 16 vCPUs (AMD EPYC).", "PBEsol states of a free atom in the DFT code (1 atoms): 13 s on 8 vCPUs (AMD EPYC).", "PBEsol single points for the adatom's vibrations in the DFT code, 2 runs (65 atoms): 195 to 513 s each on 16 vCPUs (AMD EPYC 9755).", "r²SCAN+rVV10 single point of a clean slab, with the search for lower states, in the DFT code (64 atoms): 456 s on 16 vCPUs (AMD EPYC).", "r²SCAN+rVV10 states of a free atom in the DFT code (1 atoms): 31 s on 8 vCPUs (AMD EPYC).", "r²SCAN+rVV10 points that settle a minimum, and its search for lower states, in the DFT code (65 atoms): 630 s on 16 vCPUs (AMD EPYC).", "r²SCAN+rVV10 points that settle a saddle, and its search for lower states, in the DFT code, 2 runs (65 atoms): 1,338 to 1,867 s each on 16 vCPUs (Intel Xeon).", "RPBE relaxation of a bulk metal in the DFT code (1 atoms): 8 s on 8 vCPUs (AMD EPYC).", "RPBE relaxation of a clean slab, 2 runs (64 atoms): 54 to 411 s each on 16 vCPUs (AMD EPYC).", "RPBE single point of a clean slab, with the search for lower states, in the DFT code (64 atoms): 342 s on 16 vCPUs (AMD EPYC).", "RPBE states of a free atom in the DFT code (1 atoms): 13 s on 8 vCPUs (AMD EPYC).", "RPBE points that settle a minimum, and its search for lower states, in the DFT code (65 atoms): 635 s on 16 vCPUs (AMD EPYC).", "RPBE points that settle a saddle, and its search for lower states, in the DFT code, 2 runs (65 atoms): 678 to 1,041 s each on 16 vCPUs (AMD EPYC, Intel Xeon)."]}